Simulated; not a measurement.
{"formula": "C14H12O5S", "space_group": "P-1", "property": "relaxed structure and formation energy", "method": {"name": "r²SCAN+rVV10", "program": "dft", "known_error": "On molecular and organic crystals with hydrogen in our tests, none with a Hubbard U, it put 14 formation energies 0.1 eV per atom below their measured enthalpies, and made volumes 5% too small, on average. Its competing phases and elements may have used any of our builds. Put on one zero, their energies agreed within 0.13 meV per atom in nine of ten, but about one magnetic run in fifty ended in another state."}, "notes": ["The hull is built from a list of measured and predicted phases of these elements, in the same method. Most of those were relaxed by a learned potential and then loosely by DFT, which in a few left the potential's cell as it was.", "The formation energy leaves out zero-point energy, which matters with so much hydrogen.", "The cohesive energy is relative to free atoms, and not to free molecules.", "An organic compound can lie far above the hull and still keep, since its bonds change only over high barriers.", "The groups are judged by their atoms' distances, and leave out bonds to metals.", "A label such as C1 counts that element's sites, in the structure's order.", "The formation energy is relative to graphite, H₂ molecules, O₂ molecules and orthorhombic S₈.", "Our list of phases has no other structure of this formula, so none was compared.", "In a crystal of molecules, the gap in r²SCAN+rVV10 was typically 35 to 45% narrower than by G₀W₀ in our tests."], "values": {"formation_energy_eV_per_atom": -0.251, "energy_above_hull_meV_per_atom": 269, "cohesive_energy_eV_per_atom": 5.04, "band_gap_eV": 3.22, "gap_is_direct": true, "least_direct_gap_eV": 3.22, "density_g_per_cm3": 1.54, "volume_Å3_per_atom": 9.85, "magnetic_order": "none", "covalent_groups_of_non_metals_per_formula_unit": {"C14H12O5S": 1}, "dimensions_of_bonding": 0, "is_polar": false, "nearest_neighbours_Å": {"C–H": 1.08, "C–O": 1.22, "C–C": 1.38, "O–S": 1.43}, "neighbours": {"C1, C2, C3, C4, C6, C7, C8 and C13": "1 H at 1.08 Å and 2 C at 1.38 to 1.40 Å (C–C–C 119 to 121°)", "C5": "2 C at 1.39 Å (122° apart) and 1 S at 1.75 Å", "C9": "1 H at 1.11 Å, 1 O at 1.22 Å and 1 C at 1.46 Å (O–C–C 124°)", "C10": "3 C (2 at 1.40 and 1 at 1.46 Å)", "C11": "3 H at 1.09 Å and 1 O at 1.44 Å", "C12 and C14": "1 O at 1.33 to 1.40 Å and 2 C at 1.38 to 1.41 Å", "H1, H2, H3, H4, H5, H6, H7, H8, H9, H10, H11 and H12": "1 C at 1.08 to 1.11 Å", "O1": "1 C at 1.22 Å", "O2 and O5": "1 S at 1.43 to 1.44 Å", "O3": "2 C at 1.33 and 1.44 Å (118° apart)", "O4": "1 C at 1.40 Å and 1 S at 1.63 Å (C–O–S 117°)", "S": "3 O (1 at 1.43, 1 at 1.44 and 1 at 1.63 Å, the nearest two 121° apart) and 1 C at 1.75 Å"}, "lowest_mixture_of_other_formulas": [{"formula": "H2O", "space_group": "R-3", "share_of_atoms": 0.469, "formation_energy_eV_per_atom": -1.067, "structure_is_from": "the Materials Project"}, {"formula": "C", "share_of_atoms": 0.422}, {"formula": "CH4", "space_group": "I-43m", "share_of_atoms": 0.078, "formation_energy_eV_per_atom": -0.258, "structure_is_from": "the Materials Project"}, {"formula": "S", "share_of_atoms": 0.031}], "energy_above_that_mixture_meV_per_atom": 269}, "structure": {"cell": {"a": 7.711, "b": 8.083, "c": 11.531, "alpha": 103.28, "beta": 109.76, "gamma": 100.71}, "sites": [["C", "2i", 0.0379, 0.1081, 0.1905], ["C", "2i", 0.0565, 0.7962, 0.6323], ["C", "2i", 0.0884, 0.8276, 0.7626], ["C", "2i", 0.0991, 0.1676, 0.4518], ["C", "2i", 0.1957, 0.0767, 0.2766], ["C", "2i", 0.223, 0.5008, 0.0137], ["C", "2i", 0.2269, 0.1037, 0.4066], ["C", "2i", 0.2552, 0.5444, 0.1437], ["C", "2i", 0.2435, 0.315, 0.8177], ["C", "2i", 0.2816, 0.3624, 0.9557], ["C", "2i", 0.3034, 0.6031, 0.4043], ["C", "2i", 0.3492, 0.4504, 0.22], ["C", "2i", 0.3771, 0.2682, 0.0312], ["C", "2i", 0.4085, 0.3116, 0.1606], ["H", "2i", 0.0149, 0.0857, 0.0896], ["H", "2i", 0.1221, 0.1936, 0.553], ["H", "2i", 0.1543, 0.7437, 0.5963], ["H", "2i", 0.1469, 0.5585, 0.3541], ["H", "2i", 0.1516, 0.5744, 0.955], ["H", "2i", 0.2101, 0.8, 0.8278], ["H", "2i", 0.2057, 0.6496, 0.1864], ["H", "2i", 0.2992, 0.2059, 0.7814], ["H", "2i", 0.348, 0.6025, 0.5042], ["H", "2i", 0.3491, 0.0761, 0.4711], ["H", "2i", 0.3592, 0.7359, 0.4017], ["H", "2i", 0.4251, 0.1609, 0.9886], ["O", "2i", 0.1561, 0.3866, 0.7442], ["O", "2i", 0.287, 0.9233, 0.0892], ["O", "2i", 0.3869, 0.4809, 0.346], ["O", "2i", 0.5011, 0.2191, 0.2386], ["O", "2i", 0.5057, 0.9694, 0.3169], ["S", "2i", 0.3729, 0.0257, 0.2244]], "relaxed_in": "r²SCAN+rVV10", "before_relaxation": {"source": "a measured one from the Crystallography Open Database", "space_group": "P-1", "cell": {"a": 7.915, "b": 8.255, "c": 11.581, "alpha": 102.68, "beta": 109.21, "gamma": 97.14}, "sites": [["C", "2i", 0.0405, 0.1057, 0.1948], ["C", "2i", 0.0593, 0.8089, 0.635], ["C", "2i", 0.088, 0.8402, 0.7616], ["C", "2i", 0.0973, 0.1685, 0.4487], ["C", "2i", 0.1996, 0.0837, 0.2783], ["C", "2i", 0.2283, 0.5026, 0.015], ["C", "2i", 0.23, 0.1131, 0.4056], ["C", "2i", 0.2539, 0.542, 0.1422], ["C", "2i", 0.2562, 0.3254, 0.8233], ["C", "2i", 0.2841, 0.3668, 0.9582], ["C", "2i", 0.2966, 0.5937, 0.4013], ["C", "2i", 0.3409, 0.4436, 0.2161], ["C", "2i", 0.3744, 0.2689, 0.0318], ["C", "2i", 0.3974, 0.3064, 0.158], ["H", "2i", 0.021, 0.0836, 0.1086], ["H", "2i", 0.1152, 0.1902, 0.5347], ["H", "2i", 0.1478, 0.7717, 0.6056], ["H", "2i", 0.1657, 0.5644, 0.3596], ["H", "2i", 0.1716, 0.5701, 0.9663], ["H", "2i", 0.1955, 0.8245, 0.8178], ["H", "2i", 0.2132, 0.6339, 0.1783], ["H", "2i", 0.3054, 0.2373, 0.7913], ["H", "2i", 0.3288, 0.5963, 0.4893], ["H", "2i", 0.3371, 0.0963, 0.4617], ["H", "2i", 0.3423, 0.7036, 0.3953], ["H", "2i", 0.4184, 0.1793, 0.9959], ["O", "2i", 0.1737, 0.398, 0.7506], ["O", "2i", 0.2917, 0.9348, 0.0944], ["O", "2i", 0.3755, 0.4696, 0.3412], ["O", "2i", 0.4871, 0.2093, 0.235], ["O", "2i", 0.4983, 0.9684, 0.3127], ["S", "2i", 0.3713, 0.0298, 0.2245]]}}, "measured": ["Measured at 294 K: a = 7.915 Å, b = 8.255 Å, c = 11.581 Å, α = 102.68°, β = 109.21° and γ = 97.14° (Zhang et al., Acta Crystallographica E, 2006; COD 2211476). The relaxed volume is 7.4% smaller. In the measured cell, the relaxed fractional coordinates put every atom but H within 0.15 Å of its measured place, and every H within 0.28 Å. A measured place of H is often rough, above all where it was found with X-rays, which hardly see H and put it too near the atom that it is bonded to."], "notes_on_the_results": {"notes": ["DFT reaches this structure both by itself and after a learned potential has taken the relaxation's first steps. No distortion of lower symmetry was looked for, except any that an order of spins or orbitals brings, so the crystal may be unstable against one.", "Its volume ends 7% smaller than in the measured structure from which it began. The calculation leaves out thermal and zero-point expansion.", "The strongest bonds, judged by their lengths, form separate C₁₄H₁₂O₅S groups, and the shortest contact between those is H–H at 2.12 Å. Between atoms other than H it is C–O at 3.22 Å.", "No moments survive from a start with parallel spins.", "The band gap is direct, at the zone-boundary point k = (0, 0.5, 0). The conduction bands are as low at the zone-boundary point k = (0, 0, 0.5), to within 0.01 eV. Here k is in the reciprocal axes of the conventional cell."]}, "run_times": {"relaxation_and_ground_state": ["The learned potential PET-MAD, first guess at the structure, which DFT may not use (64 atoms): 53 s on 4 vCPUs (AMD EPYC).", "r²SCAN+rVV10 single point, 2 runs (64 atoms, 18 k-points, spin-polarised): 26 to 34 s each on 16 vCPUs (Intel Xeon).", "r²SCAN+rVV10 relaxation, 5 runs (64 atoms): from 17 s (18 k-points, 2 steps) to 63 s (18 k-points, 16 steps) on 16 vCPUs (Intel Xeon), summing to 3.2 min.", "r²SCAN+rVV10 single point with band energies, 2 runs (64 atoms, 18 k-points): 31 s (bands at 45 k-points) and 58 s (bands at 84 k-points) on 16 vCPUs (Intel Xeon).", "Together these used 95 vCPU-minutes."]}}